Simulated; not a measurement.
{"formula": "HfTi5Mn4", "space_group": "P4/mmm", "property": "magnetic ordering temperature, exchange couplings and magnons", "method": {"name": "r²SCAN linear response, with a classical Monte Carlo", "program": "The DFT code and UppASD 6.0.2"}, "notes": ["The spins are turned slightly, with all the electrons free to relax, and the energy is mapped on E = −Σ J e·e over pairs of unit vectors, so a positive J favours parallel spins.", "The Curie–Weiss temperature is much rougher than an ordering temperature, and can have the wrong sign where couplings compete.", "A coupling's neighbours are the number of such pairs that an atom of its first site has, on average.", "An element's sites are numbered as they come in the structure.", "The values leave out spin–orbit coupling.", "The remaining notes are on the crystal's structure and ground state.", "r²SCAN can give a metal moments that are too large, or that the real one lacks, and can choose the wrong order."], "caution": "Some of these results are doubtful; see the notes after them.", "values": {"curie_temperature_K": 718, "mean_field_temperature_K": 983, "curie_weiss_temperature_K": 980, "model_keeps_the_order": true, "magnon_bandwidth_meV": 432, "mean_spins_by_hirshfeld_partitioning_μB": {"Mn1": 1.25, "Mn2": 2.14}, "chief_couplings": [{"pair": "Mn2–Mn2", "distance_Å": 3.01, "neighbours": 1, "J_meV": 40.8}, {"pair": "Mn2–Mn2", "distance_Å": 3.04, "neighbours": 4, "J_meV": 31.3}, {"pair": "Mn2–Mn2", "distance_Å": 5.25, "neighbours": 4, "J_meV": 8.7}, {"pair": "Mn1–Mn2", "distance_Å": 3.03, "neighbours": 1, "J_meV": 23.9}, {"pair": "Mn1–Mn2", "distance_Å": 4.3, "neighbours": 4, "J_meV": 4.9}, {"pair": "Mn1–Mn1", "distance_Å": 3.04, "neighbours": 4, "J_meV": 22.3}, {"pair": "Mn1–Mn1", "distance_Å": 4.3, "neighbours": 4, "J_meV": 7.4}, {"pair": "Mn1–Mn1", "distance_Å": 9.81, "neighbours": 8, "J_meV": 0.5}]}, "structure": {"cell": {"a": 3.041, "c": 16.152}, "sites": [["Hf", "1a", 0, 0, 0], ["Ti", "1d", 0.5, 0.5, 0.5], ["Ti", "2h", 0.5, 0.5, 0.1314], ["Ti", "2h", 0.5, 0.5, 0.3098], ["Mn", "2g", 0, 0, 0.2191], ["Mn", "2g", 0, 0, 0.4069]], "relaxed_in": "r²SCAN", "starting_structure": "a calculated one from the Alexandria database"}, "ground_state": {"method": "r²SCAN", "program": "dft", "energy_above_hull_meV_per_atom": 44, "magnetic_order": "ferrimagnetic", "kind_of_order_is_decided_in_this_method": false}, "notes_on_the_results": {"notes": ["In this calculation it is a metal. The moments on Hf (0.10 μB), Ti1 (1.06 μB), Ti2 (0.51 μB) and Ti3 (0.89 μB) count as induced, and not as spins. Induced moments are by Hirshfeld's partitioning. The spins of Mn1 and Mn2 are given the atoms' own moments, by Hirshfeld's partitioning, since the DFT code's figure for the moment that turns with each is much smaller, or of the other sign. The magnons depend on that choice, and are rough.", "All of one atom's couplings add up to: Mn1 +186, Mn2 +287 meV. The model fades them out between 12 and 24 Å, and each sum is of the faded ones, though the chief couplings are given whole. Couplings that aren't listed change these sums markedly.", "In the model this order is stable against every small turn, so no spiral, canting or other order lies lower.", "The magnons are from linear spin-wave theory without anisotropy, and the stiffness D of ħω = Dq² is 1270 meV Å², the geometric mean of three principal values that run from 850 to 1600. That is an exchange stiffness A of 10 pJ/m. The stiffness is for the crystal's own net moment, which is 0.44 times the sum of the model's spins. With the two so far apart, neither stiffness is given as a value. The higher magnons would be broadened by the electrons' spin flips.", "The response is on a k-mesh of 768 points, with a smearing of 0.1 eV.", "A metal's distant couplings converge slowly. In our test on 142 metals of up to 16 atoms, by the force theorem, a k-mesh 1.5 times as fine, with the couplings faded out by 36 Å, changed the mean-field temperature by a median 1%. It changed those stiffnesses and magnon speeds that we would give as values by a median 3%, and one in ten by over 14%, and it reversed the order's stability against small turns in 9 of the metals.", "The remaining notes are on the crystal's structure and ground state.", "The magnetic order is undecided, since the lowest states are too close to rank with confidence."]}, "run_times": {"this_property": ["r²SCAN single point (10 atoms, 98 k-points, spin-polarised, light settings): 13 s on 4 vCPUs (AMD EPYC).", "r²SCAN single point with exchange couplings (10 atoms, 768 k-points, spin-polarised): 19 min on 16 vCPUs (Intel Xeon).", "UppASD, classical Heisenberg Monte Carlo temperature scan with the model's ground state and spin waves (4 spins and 3,130 couplings per cell, supercells of some thousands of spins): 11 min on 4 vCPUs (Intel Xeon).", "Together these used 5.9 vCPU-hours."]}}